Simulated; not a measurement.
{"material": "W on InP(001)", "family": "semiconductors under one contact", "design": {"semiconductor": "InP", "face": "(001)", "contact": "W"}, "name": "W on InP(001)", "semiconductor": "InP", "semiconductor_face": "(001)", "contact": "W", "contact_structure": "bcc", "contact_space_group": "Im-3m", "spin": "none, so any magnetic order is left out", "terminating_element": null, "segregated_element": null, "method": "Periodic cells of alternating semiconductor and contact, each with two interfaces and its own orientation of the contact, which takes the strain. The learned potential PET-MAD chose each cell's endings and arrangement. Our DFT code then relaxed all but the semiconductor's middle in r²SCAN (PAW, 480 eV). A barrier joins r²SCAN's Fermi level to the bulk's HSE06 band edges through the electrostatic potential in that middle, with spin–orbit coupling in the valence edge. It and the interface energy are means of the cell's two interfaces. The interface energy is against the bulk semiconductor and the strained contact, whose strain energy is the learned potential's, at the chemical potentials given, and against the pure element for any added atoms. A relaxation has settled once its forces are under 0.12 eV/Å and the next step promises under 0.03 eV, or once they are under 0.35 eV/Å and two steps have gained under 0.03 eV.", "check_against_measurements": {"summary": "The calculated electron barriers were compared with 84 published values, for cleanly laid metals and a few silicides on 16 semiconductors, and their difference between two semiconductors under one contact was 0.42 eV off (root mean square), or 0.38 eV without two partly finished cases. Diamond, SiC, GaN and ZnO were then set aside, as their barriers had been 0.6 to 1.2 eV off in separate checks of changing the contact, and on the other eleven it was 0.30 eV off, against 0.58 eV for predicting none, with barriers that were 0.16 eV too low on average, and nearly 0.4 eV on ZnS, ZnTe and CdTe. The difference between two contacts on one III–V crystal was worse than predicting none, and so was that between two nitrides or other such compounds on Si or Ge. On Ge, counting a later comparison, six of the seven contacts that were calculated under 0.35 eV measure 0.49 to 0.60. The ordered alloys, InAs, GaSb, AlSb, AlP, BP, BAs, BeTe, CdSe, the polar faces of CdS, compound contacts on any of these but Si and Ge, hole barriers, interface energies and the effect of changing the face are unchecked.", "properties": {"electron barrier": {"bar": "missed, with an error in a change of 0.42 eV, against a bar of 0.40 and 1.50 for predicting no change, once two partly finished cases are counted", "least_change_taken_as_resolved": "0.45 eV"}}, "failed": {"a barrier's change between two contacts on one III–V crystal": "an error in a change of 0.22 eV, against a bar of 0.40 and 0.17 for predicting no change", "a barrier's change between two nitrides or other such compounds on Si or Ge": "an error in a change of 0.36 eV, against a bar of 0.40 and 0.26 for predicting no change"}}, "notes": ["every interface is clean and at 0 K; the search lets the outer 3 to 4 Å of each crystal mix, which for a reactive metal can take up most or all of the contact, as that may be only 11 Å thick", "the search is short and can miss the lowest arrangement, and the barriers have no image lowering or band bending", "VASP supplied the band edges' small steps from the k-mesh to the true extrema, and the spin–orbit shift", "the k-mesh is shifted to leave out the zone's centre, so states at a band's very edge aren't sampled; a negative barrier means that the Fermi level lies in the band, and its size is rough"], "caution": "Some of these results are doubtful; see the notes after them.", "electron_barrier_eV": 0.26, "hole_barrier_eV": 1.08, "hse06_band_gap_eV": 1.34, "interface_energy_J_per_m2": 1.25, "values_are": "means over the cells", "cells_without_a_result": 0, "barrier_standard_error_eV": 0.1, "barrier_standard_error_is": "from the 0.14 eV by which such a contact's cells usually scatter", "chemical_potentials_against_the_elements_eV": {"In": -0.38, "P": -0.38, "W": 0.0}, "cells": [{"contact_face": "(100)", "contact_strains_percent": [-1.8, -1.8], "area_angstrom2": 87.1, "formula": "In40P48W72", "electron_barrier_eV": 0.28, "hole_barrier_eV": 1.06, "interface_energy_J_per_m2": 1.31, "k_mesh": [4, 4, 1], "largest_force_eV_per_angstrom": 0.044, "relaxation_settled": true, "thickest_mixed_layer_angstrom": 0.0, "contact_atoms": 72, "contact_atoms_over_3.6_angstrom_from_the_semiconductors": 41, "structure_from_the_learned_potential": {"lattice_angstrom": [[4.174, 8.349, 0.0], [-8.349, 4.174, 0.0], [-0.707, -3.463, 37.761]], "species": ["W", "W", "W", "W", "W", "W", "W", "W", "W", "W", "W", "W", "W", "W", "W", "W", "W", "W", "W", "W", "W", "W", "W", "W", "W", "W", "W", "P", "P", "P", "P", "P", "P", "In", "In", "In", "In", "In", "P", "P", "P", "P", "P", "In", "In", "In", "In", "In", "P", "P", "P", "P", "P", "In", "In", "In", "In", "In", "P", "P", "P", "P", "P", "In", "In", "In", "In", "In", "P", "P", "P", "P", "P", "In", "In", "In", "In", "In", "P", "P", "P", "P", "P", "In", "In", "In", "In", "In", "P", "P", "P", "P", "P", "In", "In", "In", "In", "In", "P", "P", "P", "P", "P", "In", "In", "In", "In", "In", "P", "P", "P", "P", "P", "P", "P", "W", "W", "W", "W", "W", "W", "W", "W", "W", "W", "W", "W", "W", "W", "W", "W", "W", "W", "W", "W", "W", "W", "W", "W", "W", "W", "W", "W", "W", "W", "W", "W", "W", "W", "W", "W", "W", "W", "W", "W", "W", "W", "W", "W", "W"], "cartesian_positions_angstrom": [[0.008, 3.456, -16.461], [-4.166, 9.035, -16.461], [-1.378, 7.641, -16.455], [-2.78, 4.849, -16.453], [-4.166, 2.071, -16.44], [-5.564, 6.246, -16.44], [1.405, 6.244, -16.441], [-6.948, 3.464, -16.428], [-1.385, 0.678, -16.426], [-0.68, 5.558, -14.902], [-3.478, 6.935, -14.903], [-7.644, 5.543, -14.868], [-4.863, 11.124, -14.87], [-4.862, 4.168, -14.859], [0.705, 8.325, -14.861], [-2.069, 9.727, -14.805], [-2.09, 2.766, -14.804], [-6.254, 8.333, -14.792], [-0.034, 3.478, -13.312], [-4.123, 9.019, -13.313], [-1.383, 7.573, -13.288], [-2.776, 4.924, -13.289], [-6.934, 3.498, -13.196], [2.773, 8.992, -13.195], [-5.552, 6.263, -13.169], [1.392, 6.232, -13.173], [0.011, 10.42, -13.137], [-4.776, 4.195, -12.18], [0.616, 8.298, -12.177], [0.618, 1.457, -12.153], [-4.783, 11.034, -12.149], [-3.508, 7.042, -12.077], [-0.653, 5.456, -12.077], [-1.822, 10.348, -10.731], [-2.354, 2.153, -10.73], [1.806, 6.226, -10.239], [-5.966, 6.282, -10.248], [-2.083, 6.255, -9.977], [-6.217, 4.068, -8.962], [2.045, 8.445, -8.959], [-2.042, 8.505, -8.849], [-2.133, 4.006, -8.852], [-6.262, 8.339, -8.782], [0.059, 8.386, -7.367], [-4.233, 4.134, -7.368], [-4.137, 8.402, -7.344], [0.001, -0.001, -7.508], [-0.042, 4.118, -7.345], [-4.174, 2.085, -5.868], [-4.166, 6.262, -5.933], [-4.175, 10.492, -5.92], [0.002, 2.027, -5.919], [-0.007, 6.256, -5.934], [2.087, 6.262, -4.428], [-2.087, 2.087, -4.428], [-2.087, 6.262, -4.428], [-2.087, 10.436, -4.428], [-6.262, 6.262, -4.428], [2.087, 8.349, -2.952], [-2.087, 4.174, -2.952], [-2.087, 8.349, -2.952], [-6.262, 4.174, -2.952], [2.087, 4.174, -2.952], [-4.174, 8.349, -1.476], [0.0, 0.0, -1.476], [0.0, 4.174, -1.476], [0.0, 8.349, -1.476], [-4.174, 4.174, -1.476], [-4.174, 10.436, 0.0], [0.0, 2.087, 0.0], [0.0, 6.262, 0.0], [-4.174, 2.087, 0.0], [-4.174, 6.262, 0.0], [-2.087, 6.262, 1.476], [-2.087, 10.436, 1.476], [-6.262, 6.262, 1.476], [2.087, 6.262, 1.476], [-2.087, 2.087, 1.476], [-2.087, 8.349, 2.952], [-6.262, 4.174, 2.952], [2.087, 4.174, 2.952], [2.087, 8.349, 2.952], [-2.087, 4.174, 2.952], [0.0, 4.174, 4.428], [0.0, 8.349, 4.428], [-4.174, 4.174, 4.428], [-4.174, 8.349, 4.428], [0.0, 0.0, 4.428], [0.003, 6.268, 5.948], [-4.174, 2.079, 5.948], [-4.214, 6.254, 5.917], [-4.175, 10.435, 5.852], [0.039, 2.094, 5.916], [-6.262, 6.263, 7.464], [2.146, 6.226, 7.364], [-2.037, 2.073, 7.37], [-2.136, 6.28, 7.369], [-2.146, 10.476, 7.36], [-6.047, 8.387, 8.914], [-6.488, 4.138, 8.911], [-2.092, 4.176, 8.854], [-2.257, 8.389, 8.87], [2.252, 8.312, 8.873], [-0.005, 8.357, 9.981], [-4.309, 3.94, 10.18], [0.119, 4.41, 10.182], [-4.05, 8.525, 10.813], [4.035, 8.166, 10.821], [-0.749, 6.993, 12.139], [0.661, 2.685, 12.148], [-4.838, 5.661, 12.148], [0.748, 9.7, 12.142], [-2.086, 11.022, 12.206], [2.082, 5.671, 12.21], [-2.089, 4.169, 12.227], [0.011, 4.884, 13.175], [-4.187, 3.461, 13.176], [-5.587, 7.666, 13.248], [-6.941, 4.85, 13.247], [-4.173, 10.43, 13.222], [-1.408, 2.084, 13.32], [-2.764, 6.256, 13.319], [1.348, 7.651, 13.37], [-1.348, 9.041, 13.369], [-3.486, 8.357, 14.885], [3.486, 8.334, 14.885], [-2.087, 4.173, 14.914], [-4.883, 5.557, 14.919], [0.708, 2.786, 14.922], [2.093, 5.56, 14.934], [-2.093, 11.131, 14.935], [-0.682, 6.944, 14.965], [0.683, 9.748, 14.965], [-6.958, 4.866, 16.49], [-5.569, 7.651, 16.49], [-4.18, 3.48, 16.495], [0.003, 4.862, 16.496], [-4.176, 10.432, 16.498], [-1.386, 2.084, 16.51], [-2.792, 6.259, 16.512], [-1.399, 9.046, 16.518], [1.395, 7.644, 16.52], [2.087, 5.56, 18.117], [-3.483, 8.344, 18.106], [-0.7, 6.953, 18.112], [0.695, 2.778, 18.107], [-4.872, 5.566, 18.101], [-2.089, 4.172, 18.106], [3.477, 8.346, 18.1], [-2.093, 11.13, 18.115], [0.695, 9.738, 18.113], [-0.001, 4.869, 19.711], [-5.566, 7.649, 19.712], [-2.784, 6.262, 19.724], [-1.392, 2.082, 19.71], [-6.96, 4.869, 19.717], [-4.178, 3.481, 19.706], [1.387, 7.648, 19.724], [-4.18, 10.434, 19.716], [-1.396, 9.041, 19.715]]}, "structure_relaxed_in_r2scan": {"lattice_angstrom": [[4.174, 8.349, 0.0], [-8.349, 4.174, 0.0], [-0.707, -3.466, 37.779]], "species": ["W", "W", "W", "W", "W", "W", "W", "W", "W", "W", "W", "W", "W", "W", "W", "W", "W", "W", "W", "W", "W", "W", "W", "W", "W", "W", "W", "P", "P", "P", "P", "P", "P", "In", "In", "In", "In", "In", "P", "P", "P", "P", "P", "In", "In", "In", "In", "In", "P", "P", "P", "P", "P", "In", "In", "In", "In", "In", "P", "P", "P", "P", "P", "In", "In", "In", "In", "In", "P", "P", "P", "P", "P", "In", "In", "In", "In", "In", "P", "P", "P", "P", "P", "In", "In", "In", "In", "In", "P", "P", "P", "P", "P", "In", "In", "In", "In", "In", "P", "P", "P", "P", "P", "In", "In", "In", "In", "In", "P", "P", "P", "P", "P", "P", "P", "W", "W", "W", "W", "W", "W", "W", "W", "W", "W", "W", "W", "W", "W", "W", "W", "W", "W", "W", "W", "W", "W", "W", "W", "W", "W", "W", "W", "W", "W", "W", "W", "W", "W", "W", "W", "W", "W", "W", "W", "W", "W", "W", "W", "W"], "cartesian_positions_angstrom": [[0.004, 3.455, -16.473], [-4.161, 9.033, -16.476], [-1.375, 7.637, -16.464], [-2.782, 4.85, -16.462], [-4.168, 2.07, -16.452], [-5.563, 6.247, -16.455], [1.404, 6.24, -16.458], [-6.945, 3.465, -16.441], [-1.39, 0.675, -16.441], [-0.687, 5.549, -14.894], [-3.473, 6.938, -14.894], [-7.65, 5.548, -14.86], [-4.857, 11.114, -14.863], [-4.865, 4.165, -14.84], [0.707, 8.321, -14.841], [-2.052, 9.732, -14.811], [-2.105, 2.756, -14.814], [-6.254, 8.33, -14.831], [-0.041, 3.471, -13.354], [-4.122, 9.018, -13.356], [-1.376, 7.565, -13.291], [-2.78, 4.924, -13.288], [-6.94, 3.525, -13.215], [2.779, 8.963, -13.22], [-5.56, 6.265, -13.192], [1.398, 6.222, -13.195], [0.009, 10.419, -13.155], [-4.785, 4.198, -12.184], [0.628, 8.288, -12.183], [0.616, 1.486, -12.139], [-4.78, 10.998, -12.14], [-3.522, 7.064, -12.085], [-0.636, 5.423, -12.08], [-1.696, 10.422, -10.641], [-2.498, 2.088, -10.633], [1.734, 6.243, -10.264], [-5.903, 6.265, -10.267], [-2.077, 6.255, -10.019], [-6.216, 4.091, -8.922], [2.046, 8.421, -8.922], [-2.058, 8.496, -8.865], [-2.115, 4.015, -8.863], [-6.261, 8.34, -8.827], [0.032, 8.371, -7.362], [-4.204, 4.147, -7.36], [-4.154, 8.408, -7.36], [0.003, -0.003, -7.482], [-0.019, 4.107, -7.359], [-4.174, 2.084, -5.868], [-4.165, 6.274, -5.923], [-4.176, 10.486, -5.905], [0.002, 2.031, -5.904], [-0.009, 6.245, -5.924], [2.087, 6.262, -4.428], [-2.087, 2.087, -4.428], [-2.087, 6.262, -4.428], [-2.087, 10.436, -4.428], [-6.262, 6.262, -4.428], [2.087, 8.349, -2.952], [-2.087, 4.174, -2.952], [-2.087, 8.349, -2.952], [-6.262, 4.174, -2.952], [2.087, 4.174, -2.952], [-4.174, 8.349, -1.476], [0.0, 0.0, -1.476], [0.0, 4.174, -1.476], [0.0, 8.349, -1.476], [-4.174, 4.174, -1.476], [-4.174, 10.436, 0.0], [0.0, 2.087, 0.0], [0.0, 6.262, 0.0], [-4.174, 2.087, 0.0], [-4.174, 6.262, 0.0], [-2.087, 6.262, 1.476], [-2.087, 10.436, 1.476], [-6.262, 6.262, 1.476], [2.087, 6.262, 1.476], [-2.087, 2.087, 1.476], [-2.087, 8.349, 2.952], [-6.262, 4.174, 2.952], [2.087, 4.174, 2.952], [2.087, 8.349, 2.952], [-2.087, 4.174, 2.952], [0.0, 4.174, 4.428], [0.0, 8.349, 4.428], [-4.174, 4.174, 4.428], [-4.174, 8.349, 4.428], [0.0, 0.0, 4.428], [-0.007, 6.271, 5.926], [-4.164, 2.078, 5.925], [-4.223, 6.26, 5.9], [-4.174, 10.436, 5.861], [0.05, 2.09, 5.902], [-6.26, 6.261, 7.468], [2.122, 6.243, 7.36], [-2.027, 2.08, 7.358], [-2.146, 6.268, 7.356], [-2.119, 10.456, 7.357], [-6.123, 8.393, 8.905], [-6.4, 4.129, 8.902], [-2.089, 4.175, 8.831], [-2.246, 8.37, 8.861], [2.251, 8.329, 8.865], [0.001, 8.35, 9.983], [-4.241, 3.845, 10.242], [0.063, 4.504, 10.242], [-4.147, 8.778, 10.667], [4.152, 7.96, 10.684], [-0.783, 6.991, 12.12], [0.632, 2.648, 12.137], [-4.815, 5.696, 12.141], [0.776, 9.704, 12.121], [-2.062, 11.053, 12.234], [2.057, 5.64, 12.234], [-2.091, 4.171, 12.22], [-0.0, 4.872, 13.205], [-4.181, 3.471, 13.206], [-5.615, 7.676, 13.291], [-6.924, 4.836, 13.282], [-4.178, 10.429, 13.218], [-1.419, 2.074, 13.351], [-2.761, 6.27, 13.35], [1.344, 7.641, 13.368], [-1.35, 9.053, 13.369], [-3.489, 8.36, 14.894], [3.483, 8.331, 14.892], [-2.09, 4.172, 14.914], [-4.878, 5.554, 14.91], [0.697, 2.788, 14.913], [2.092, 5.566, 14.93], [-2.099, 11.126, 14.93], [-0.687, 6.942, 14.953], [0.683, 9.749, 14.953], [-6.961, 4.863, 16.501], [-5.57, 7.652, 16.504], [-4.182, 3.48, 16.505], [0.001, 4.862, 16.508], [-4.179, 10.432, 16.514], [-1.388, 2.078, 16.52], [-2.793, 6.263, 16.521], [-1.4, 9.048, 16.526], [1.393, 7.642, 16.528], [2.08, 5.558, 18.126], [-3.484, 8.343, 18.118], [-0.702, 6.951, 18.118], [0.695, 2.776, 18.108], [-4.874, 5.564, 18.101], [-2.091, 4.172, 18.115], [3.475, 8.345, 18.109], [-2.09, 11.131, 18.124], [0.695, 9.737, 18.119], [-0.001, 4.864, 19.721], [-5.565, 7.647, 19.726], [-2.783, 6.258, 19.737], [-1.397, 2.082, 19.719], [-6.962, 4.867, 19.719], [-4.179, 3.478, 19.716], [1.385, 7.647, 19.736], [-4.182, 10.43, 19.73], [-1.397, 9.039, 19.722]]}}, {"contact_face": "(100)", "contact_strains_percent": [4.1, 4.1], "area_angstrom2": 87.1, "formula": "In40P49W72", "electron_barrier_eV": 0.24, "hole_barrier_eV": 1.09, "interface_energy_J_per_m2": 1.19, "k_mesh": [4, 4, 1], "largest_force_eV_per_angstrom": 0.122, "relaxation_settled": true, "thickest_mixed_layer_angstrom": 0.0, "contact_atoms": 72, "contact_atoms_over_3.6_angstrom_from_the_semiconductors": 42, "structure_from_the_learned_potential": {"lattice_angstrom": [[4.174, 8.349, 0.0], [-8.349, 4.174, 0.0], [-1.305, -2.112, 38.932]], "species": ["W", "W", "W", "W", "W", "W", "W", "W", "W", "W", "W", "W", "W", "W", "W", "W", "W", "W", "W", "W", "W", "W", "W", "W", "P", "P", "P", "P", "P", "P", "P", "In", "In", "In", "In", "In", "P", "P", "P", "P", "P", "In", "In", "In", "In", "In", "P", "P", "P", "P", "P", "In", "In", "In", "In", "In", "P", "P", "P", "P", "P", "In", "In", "In", "In", "In", "P", "P", "P", "P", "P", "In", "In", "In", "In", "In", "P", "P", "P", "P", "P", "In", "In", "In", "In", "In", "P", "P", "P", "P", "P", "In", "In", "In", "In", "In", "P", "P", "P", "P", "P", "In", "In", "In", "In", "In", "P", "P", "P", "P", "P", "P", "P", "W", "W", "W", "W", "W", "W", "W", "W", "W", "W", "W", "W", "W", "W", "W", "W", "W", "W", "W", "W", "W", "W", "W", "W", "W", "W", "W", "W", "W", "W", "W", "W", "W", "W", "W", "W", "W", "W", "W", "W", "W", "W", "W", "W", "W", "W", "W", "W"], "cartesian_positions_angstrom": [[-1.191, 4.517, -16.369], [-4.314, 3.49, -16.368], [0.904, 8.723, -16.358], [-2.235, 7.668, -16.355], [-0.154, 1.405, -16.347], [-3.281, 10.789, -16.345], [-5.367, 6.631, -16.336], [1.946, 5.572, -16.334], [-6.41, 4.538, -14.876], [3.008, 7.64, -14.871], [-0.13, 6.619, -14.854], [-3.279, 5.61, -14.861], [-1.208, 9.744, -14.853], [0.912, 3.491, -14.843], [-4.327, 8.702, -14.831], [-2.229, 2.453, -14.795], [-1.157, 4.617, -13.36], [-4.358, 3.524, -13.345], [0.901, 8.631, -13.305], [-2.243, 7.69, -13.281], [-0.185, 1.423, -13.252], [-3.288, 10.778, -13.206], [1.955, 5.566, -13.16], [-5.37, 6.625, -13.163], [-6.438, 4.506, -12.359], [2.999, 7.713, -12.32], [-0.984, 9.77, -12.28], [-3.276, 5.467, -12.273], [0.768, 3.518, -12.265], [-4.292, 8.68, -12.223], [-0.16, 6.643, -12.181], [-1.847, 1.965, -10.892], [-5.898, 6.404, -10.33], [-2.618, 10.519, -10.323], [1.934, 6.153, -10.268], [-1.916, 6.304, -10.148], [-2.023, 4.005, -9.03], [2.054, 8.408, -8.988], [-6.249, 4.255, -8.889], [-2.146, 8.443, -8.81], [-6.243, 8.335, -8.706], [0.031, 8.389, -7.411], [-4.114, 4.126, -7.465], [-4.162, 8.343, -7.242], [-0.044, 0.039, -7.441], [-0.065, 4.135, -7.361], [-4.166, 2.097, -5.918], [-4.162, 6.191, -5.916], [-4.171, 10.493, -5.907], [-0.01, 2.066, -5.897], [-0.01, 6.271, -5.948], [2.087, 6.262, -4.428], [-2.087, 2.087, -4.428], [-2.087, 6.262, -4.428], [-2.087, 10.436, -4.428], [-6.262, 6.262, -4.428], [2.087, 8.349, -2.952], [-2.087, 4.174, -2.952], [-2.087, 8.349, -2.952], [-6.262, 4.174, -2.952], [2.087, 4.174, -2.952], [-4.174, 8.349, -1.476], [0.0, 0.0, -1.476], [0.0, 4.174, -1.476], [0.0, 8.349, -1.476], [-4.174, 4.174, -1.476], [-4.174, 10.436, 0.0], [0.0, 2.087, 0.0], [0.0, 6.262, 0.0], [-4.174, 2.087, 0.0], [-4.174, 6.262, 0.0], [-2.087, 6.262, 1.476], [-2.087, 10.436, 1.476], [-6.262, 6.262, 1.476], [2.087, 6.262, 1.476], [-2.087, 2.087, 1.476], [-2.087, 8.349, 2.952], [-6.262, 4.174, 2.952], [2.087, 4.174, 2.952], [2.087, 8.349, 2.952], [-2.087, 4.174, 2.952], [0.0, 4.174, 4.428], [0.0, 8.349, 4.428], [-4.174, 4.174, 4.428], [-4.174, 8.349, 4.428], [0.0, 0.0, 4.428], [-0.005, 6.267, 5.894], [-4.163, 2.086, 5.929], [-4.209, 6.258, 5.906], [-4.107, 10.438, 5.922], [-0.043, 2.081, 5.921], [-6.309, 6.289, 7.374], [2.119, 6.234, 7.304], [-2.114, 2.058, 7.447], [-2.11, 6.265, 7.343], [-2.027, 10.472, 7.454], [1.947, 4.206, 8.839], [2.017, 8.245, 8.873], [-2.178, 8.337, 8.892], [-2.03, 4.188, 8.888], [-6.148, 4.265, 8.938], [-0.127, 7.458, 10.215], [-4.172, 12.44, 10.232], [-4.347, 8.444, 10.33], [-3.998, 4.88, 10.364], [-0.053, 4.269, 10.572], [-3.518, 10.782, 12.262], [-0.473, 1.5, 12.297], [-5.688, 6.55, 12.308], [0.678, 8.764, 12.356], [1.738, 5.603, 12.362], [-2.446, 7.548, 12.391], [-4.573, 3.345, 12.398], [-4.554, 8.673, 13.204], [0.649, 3.48, 13.274], [-3.598, 5.556, 13.316], [-0.357, 6.61, 13.302], [-1.512, 9.706, 13.357], [-6.674, 4.497, 13.386], [2.752, 7.624, 13.378], [-2.508, 2.358, 13.417], [-1.439, 4.529, 14.806], [-5.616, 6.601, 14.898], [-0.392, 1.385, 14.923], [1.696, 5.549, 14.922], [-2.5, 7.604, 14.931], [0.623, 8.648, 14.92], [-3.54, 10.752, 14.928], [-4.586, 3.484, 14.942], [-4.584, 8.673, 16.399], [0.629, 3.469, 16.403], [-3.528, 5.548, 16.421], [-1.453, 9.718, 16.419], [-0.417, 6.571, 16.416], [-6.671, 4.512, 16.429], [2.721, 7.632, 16.427], [-2.487, 2.433, 16.429], [-3.539, 10.767, 17.965], [-2.494, 7.633, 17.966], [0.637, 8.68, 17.962], [1.676, 5.546, 17.962], [-5.628, 6.594, 17.959], [-4.58, 3.462, 17.966], [-1.45, 4.503, 17.94], [-0.408, 1.379, 17.961], [2.725, 7.636, 19.502], [-4.583, 8.68, 19.497], [-1.452, 9.724, 19.497], [-0.407, 6.591, 19.497], [0.637, 3.462, 19.5], [-6.67, 4.507, 19.505], [-3.538, 5.551, 19.498], [-2.492, 2.42, 19.497], [0.636, 8.681, 21.047], [1.678, 5.552, 21.033], [-3.539, 10.769, 21.034], [-2.492, 7.638, 21.036], [-1.449, 4.507, 21.039], [-0.409, 1.376, 21.037], [-5.626, 6.594, 21.036], [-4.58, 3.462, 21.036]]}, "structure_relaxed_in_r2scan": {"lattice_angstrom": [[4.174, 8.349, 0.0], [-8.349, 4.174, 0.0], [-1.256, -2.072, 38.942]], "species": ["W", "W", "W", "W", "W", "W", "W", "W", "W", "W", "W", "W", "W", "W", "W", "W", "W", "W", "W", "W", "W", "W", "W", "W", "P", "P", "P", "P", "P", "P", "P", "In", "In", "In", "In", "In", "P", "P", "P", "P", "P", "In", "In", "In", "In", "In", "P", "P", "P", "P", "P", "In", "In", "In", "In", "In", "P", "P", "P", "P", "P", "In", "In", "In", "In", "In", "P", "P", "P", "P", "P", "In", "In", "In", "In", "In", "P", "P", "P", "P", "P", "In", "In", "In", "In", "In", "P", "P", "P", "P", "P", "In", "In", "In", "In", "In", "P", "P", "P", "P", "P", "In", "In", "In", "In", "In", "P", "P", "P", "P", "P", "P", "P", "W", "W", "W", "W", "W", "W", "W", "W", "W", "W", "W", "W", "W", "W", "W", "W", "W", "W", "W", "W", "W", "W", "W", "W", "W", "W", "W", "W", "W", "W", "W", "W", "W", "W", "W", "W", "W", "W", "W", "W", "W", "W", "W", "W", "W", "W", "W", "W"], "cartesian_positions_angstrom": [[-1.219, 4.472, -16.382], [-4.351, 3.44, -16.381], [0.871, 8.662, -16.372], [-2.26, 7.61, -16.353], [-0.172, 1.354, -16.361], [-3.3, 10.743, -16.356], [-5.396, 6.57, -16.349], [1.917, 5.524, -16.352], [-6.444, 4.481, -14.881], [2.993, 7.601, -14.889], [-0.164, 6.556, -14.879], [-3.31, 5.543, -14.881], [-1.245, 9.685, -14.866], [0.894, 3.437, -14.86], [-4.343, 8.644, -14.849], [-2.258, 2.398, -14.818], [-1.174, 4.564, -13.372], [-4.391, 3.457, -13.36], [0.86, 8.555, -13.364], [-2.29, 7.614, -13.22], [-0.217, 1.397, -13.233], [-3.323, 10.732, -13.201], [1.93, 5.518, -13.192], [-5.418, 6.576, -13.185], [-6.46, 4.464, -12.338], [2.936, 7.677, -12.325], [-1.024, 9.695, -12.266], [-3.315, 5.39, -12.28], [0.769, 3.488, -12.244], [-4.312, 8.626, -12.192], [-0.142, 6.582, -12.173], [-1.529, 1.945, -10.71], [-5.854, 6.402, -10.318], [-2.645, 10.549, -10.321], [1.963, 6.099, -10.286], [-2.022, 6.474, -10.233], [-2.012, 4.122, -9.085], [2.066, 8.354, -8.969], [-6.245, 4.26, -8.882], [-2.138, 8.517, -8.755], [-6.23, 8.325, -8.683], [0.042, 8.4, -7.393], [-4.09, 4.133, -7.494], [-4.155, 8.354, -7.22], [-0.028, 0.041, -7.427], [-0.081, 4.171, -7.383], [-4.158, 2.118, -5.91], [-4.159, 6.189, -5.907], [-4.174, 10.503, -5.882], [-0.016, 2.093, -5.902], [-0.007, 6.283, -5.929], [2.087, 6.262, -4.428], [-2.087, 2.087, -4.428], [-2.087, 6.262, -4.428], [-2.087, 10.436, -4.428], [-6.262, 6.262, -4.428], [2.087, 8.349, -2.952], [-2.087, 4.174, -2.952], [-2.087, 8.349, -2.952], [-6.262, 4.174, -2.952], [2.087, 4.174, -2.952], [-4.174, 8.349, -1.476], [0.0, 0.0, -1.476], [0.0, 4.174, -1.476], [0.0, 8.349, -1.476], [-4.174, 4.174, -1.476], [-4.174, 10.436, 0.0], [0.0, 2.087, 0.0], [0.0, 6.262, 0.0], [-4.174, 2.087, 0.0], [-4.174, 6.262, 0.0], [-2.087, 6.262, 1.476], [-2.087, 10.436, 1.476], [-6.262, 6.262, 1.476], [2.087, 6.262, 1.476], [-2.087, 2.087, 1.476], [-2.087, 8.349, 2.952], [-6.262, 4.174, 2.952], [2.087, 4.174, 2.952], [2.087, 8.349, 2.952], [-2.087, 4.174, 2.952], [0.0, 4.174, 4.428], [0.0, 8.349, 4.428], [-4.174, 4.174, 4.428], [-4.174, 8.349, 4.428], [0.0, 0.0, 4.428], [-0.024, 6.268, 5.884], [-4.176, 2.09, 5.916], [-4.218, 6.258, 5.908], [-4.112, 10.438, 5.913], [-0.057, 2.084, 5.913], [-6.327, 6.293, 7.38], [2.106, 6.246, 7.293], [-2.131, 2.069, 7.442], [-2.119, 6.264, 7.361], [-2.035, 10.475, 7.457], [1.94, 4.226, 8.834], [1.97, 8.258, 8.848], [-2.177, 8.341, 8.898], [-2.042, 4.187, 8.899], [-6.214, 4.26, 8.937], [-0.148, 7.452, 10.232], [-4.246, 12.4, 10.24], [-4.354, 8.494, 10.331], [-4.05, 4.911, 10.315], [-0.05, 4.265, 10.588], [-3.473, 10.748, 12.195], [-0.456, 1.509, 12.269], [-5.656, 6.575, 12.26], [0.732, 8.75, 12.325], [1.765, 5.591, 12.363], [-2.444, 7.539, 12.353], [-4.493, 3.379, 12.372], [-4.536, 8.626, 13.216], [0.656, 3.482, 13.286], [-3.59, 5.554, 13.309], [-0.364, 6.565, 13.268], [-1.481, 9.686, 13.309], [-6.667, 4.494, 13.314], [2.781, 7.627, 13.313], [-2.475, 2.371, 13.412], [-1.413, 4.524, 14.813], [-5.599, 6.598, 14.89], [-0.352, 1.363, 14.905], [1.721, 5.545, 14.914], [-2.459, 7.611, 14.913], [0.651, 8.637, 14.905], [-3.506, 10.745, 14.905], [-4.575, 3.469, 14.93], [-4.56, 8.661, 16.38], [0.658, 3.456, 16.395], [-3.511, 5.538, 16.405], [-1.422, 9.703, 16.393], [-0.385, 6.574, 16.399], [-6.643, 4.506, 16.402], [2.744, 7.625, 16.396], [-2.472, 2.411, 16.405], [-3.509, 10.758, 17.948], [-2.469, 7.622, 17.952], [0.661, 8.67, 17.948], [1.704, 5.539, 17.949], [-5.603, 6.583, 17.942], [-4.554, 3.454, 17.952], [-1.425, 4.496, 17.935], [-0.386, 1.371, 17.947], [2.744, 7.629, 19.484], [-4.557, 8.672, 19.485], [-1.424, 9.714, 19.48], [-0.383, 6.581, 19.487], [0.658, 3.451, 19.495], [-6.648, 4.494, 19.488], [-3.512, 5.536, 19.499], [-2.468, 2.407, 19.486], [0.661, 8.667, 21.032], [1.702, 5.542, 21.028], [-3.519, 10.758, 21.03], [-2.468, 7.631, 21.031], [-1.424, 4.495, 21.019], [-0.386, 1.364, 21.028], [-5.599, 6.583, 21.026], [-4.559, 3.444, 21.028]]}}], "notes_on_the_results": {"notes": ["in cells 1 and 2 the two interfaces together are rich in the semiconductor's anions, as the search could choose among a face's endings and add atoms; a real contact with fewer to draw on could have another barrier", "the chemical potentials given are in the middle of the range that the two crystals allow; the search could add or remove atoms at those, as if from a reservoir, and the interface energy includes what that gained; had the two crystals been their only source, with pure elements left over, the same cells would give about 1.5 J/m², or less if those elements reacted in turn"]}, "run_times": ["structure search with the learned potential PET-MAD, 7 runs (97 to 195 atoms): 407 to 636 s each on 16 vCPUs (AMD EPYC, Intel Xeon).", "r²SCAN relaxation in our DFT code, 2 runs (160 to 161 atoms): 354 to 390 s each on 16 vCPUs (AMD EPYC, Intel Xeon).", "r²SCAN single point in our DFT code (160 atoms): 458 s on 60 vCPUs (AMD EPYC).", "r²SCAN single point in our DFT code (161 atoms): 138 s on 60 vCPUs (AMD EPYC)."]}